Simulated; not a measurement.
{"film": "amorphous In–Al–Zn oxide (In:Al:Zn = 3:1:2)", "defect": "one added H", "series": "Added H atoms in amorphous In–Al–Zn oxide (In:Al:Zn = 3:1:2), from site to site", "method": "Plane-wave PAW DFT in our DFT code, at the one k-point (¼, ¼, ¼) and at the film's own fixed lattice. r²SCAN found the structures, with the middle of a smooth cutoff at 330 eV in the searches and then at 540 eV. HSE06, DD-PBE0 and HISS are single points at those structures, at 510 eV. DD-PBE0 has 1/ε∞ = 0.274 of exact exchange, by the film's calculated ε∞, and HISS is a double range-separated hybrid. An even number of electrons was relaxed without spin, and then tested for a lower magnetic state in r²SCAN, but in the hybrids only at saddles with a narrow gap. \"HSE06, relaxed\" is no single point, but has each structure converged again in HSE06. At each charge DFT relaxed starting structures about the site, and for a full shell that stayed there a learned potential proposed more. The lowest form at the site was taken, which needn't be the lowest in the cell. Where hops were searched, it then settled, step by step, into any lower minimum that it reaches with its electrons kept, either over less than 0.2 eV or, if that minimum is no hop away, by a way no higher than its lowest hop. Values are for the settled form unless they say otherwise. H was searched throughout one sphere, of radius 3.5 Å about an O, so its forms lie at different places. At +1 it's a hydroxyl. At −1 it was searched as H⁻ on metal, and separately as a hydroxyl beside two electrons that metals trap within 4.2 Å of the H, and a level takes the lower of those in each method unless it says otherwise. That second search mostly began by drawing two metals together as the O between them made way, or by making room for a lone pair on any Sn, Sb or Ge. It had no learned potential, hops or settling, so how fast its form arises is unknown, and charge 0 wasn't started from it. A formation energy has the Fermi level at the conduction edge, counts O from ½O₂ and H from ½H₂ at rest, and has Kumagai and Oba's correction for a charge's images. A level (q/q′) is the Fermi level at which those charges tie. Levels are counted from the same method's conduction edge in the perfect cell, with its atoms at rest, so a negative one is in the gap and a positive one in the band. That edge is at Γ, from a 2×2×2 mesh. Electrons that spread over more than a quarter of the atoms are the band's, and give no value. Atoms' shares and charges, lengths and harmonic wavenumbers are r²SCAN's. A free energy adds the ideal gas and three modes for each atom that comes or goes, and no other change in the film's vibrations or edges. To see whether the glass itself had relaxed, each full shell's form was undone, with any missing O put back in the best of up to 25 holes. A form one hop away wasn't, and may include such a gain. It's the end of one of the lowest few hops, and others may end lower. A metal counts as bonded to O and to H within 2.65 and 2.45 Å for In, 2.35 and 2.2 Å for Al and 2.5 and 2.25 Å for Zn. A bond to O is broken or made if it passes that by 0.15 Å on both sides. Coordinates are in Å from the O, the vacant site, the H or the middle of two H.", "film's_making": "The film is modelled by 6 cubic and periodic cells of 154 atoms, with no surface and no hydrogen of their own. They're fully oxidised (In at +3, Al at +3, Zn at +2), so no cation dopes them, and they have no carriers. A learned potential cooled each from a melt, at 30 K/ps from 1,900 to 700 K, at no pressure. Its cations began mixed at random, and cells so small can't show whether they would separate. r²SCAN relaxed the cells to zero pressure, though a cube keeps a shear stress, mostly of 1 to 2 GPa, and aged them: it put a vacancy (neutral, and +2) or a proton at each O, or a hydride beside each metal atom, relaxed, undid that and relaxed again, and kept forms that were over 0.04 eV lower with no O–O or metal–metal bond. A wider search can still find lower ones. A sputtered or ALD film isn't made so, and its structure may differ.", "known_errors": "A random sample of defects was repeated, across some tens of amorphous oxides of In or Sn with various other cations. At the same structures, 34 r²SCAN levels differed in VASP by 0.03 eV, and 70 formation energies by 0.05 (root mean squares; 2 and 4% of the gap). From each method's conduction edge, 136 levels lay on average 0.53 eV higher in r²SCAN than in the RPA with G₀W₀'s edge, and 0.38 higher in HSE06 (20 and 14% of G₀W₀'s gap). DD-PBE0's and HISS's differed from the RPA's by 2 and 4% of it (root mean squares), though their gaps are 19 and 23% wider. None of those was a one-electron level, or that of a hydroxyl's own search. At 16 sites in ten oxides with other cations than In, Ga and Zn, about 50% more starts were added to r²SCAN's search for a hydroxyl at −1. Fourteen kept their energy within 0.05 eV. One came out 0.09 eV higher, and one 0.74 lower, which lowers its level by about a third of r²SCAN's gap. The following tests are of the same methods in amorphous In–Ga–Zn oxides. At 34 sites r²SCAN's search was repeated with twice the effort and another seed. Of their 60 forms, 49 kept their energy within 0.05 eV. Seven came out lower, by up to 0.4 eV (about 30% of r²SCAN's gap), and four higher, by up to 0.75. Forms in five compositions were relaxed again in cells eight times as large, in r²SCAN at the lower cutoff and with no new search. Some bare vacancies then gave their electrons to the band, and fell by 0.4 to 1.5 eV (30% of r²SCAN's gap or more), so the small cell can hold forms that a film wouldn't. They were all three neutral ones whose filled level lay within 0.3 eV of the conduction edge, three of 13 from there to 0.7, and seven of nine at +1 within 0.6, but none of 13 deeper forms. With electrons kept at the defect, 39 levels moved by 0.05 eV (root mean square; 4% of that gap), and 81 formation energies by 0.06, but 20 others, in which more than five atoms move over 0.5 Å, by 0.18 (15%). Those tests were made before the hydroxyl was searched at −1. With about twice the starts its energy stayed within 0.05 eV at 17 of 24 sites, fell at six, by up to 0.3 eV (about 25% of r²SCAN's gap), and rose at one, by 0.4. A site then also starts from the whole cell's other minima, which lowered about one in eight, by a median of 0.3 eV and up to 1.2. Others may be missed by as much. In cells eight times as large, 20 forms with two electrons trapped beside one H were relaxed again too. Five of the nine whose filled level lay over r²SCAN's conduction edge or within 0.3 eV of it gave them to the band, but none of 11 deeper ones. With their electrons kept, their levels moved by 0.05 eV (root mean square; 3% of r²SCAN's gap). With the hydroxyl, 13 r²SCAN levels differed in VASP by 0.02 eV (2% of the gap), and 11 lay on average 0.57 eV over the RPA's, HSE06's 0.36 over, DD-PBE0's 0.04 under and HISS's 0.06 over (19, 12, 1 and 2% of G₀W₀'s gap). The correction for images puts its whole charge at the H, which by a model of two point charges lowers its level by about 0.02 eV.", "lab_check": "Nothing that this method gives for defects in this film has been checked against measurements. Against six measured amorphous oxides with Sn or Mg, HSE06's gaps were on average 31% too narrow, and HISS's and DD-PBE0's 12 and 15% off (root mean squares). What follows is of the same method in oxides of In, Ga and Zn alone. We found no measured thermodynamic level or formation energy of this defect in an amorphous film, so those and their trends with composition are unchecked. r²SCAN and HSE06 make H a shallow donor in crystalline ZnO, In₂O₃ and β-Ga₂O₃, as H or muonium is observed to be, while DD-PBE0 and HISS put its (+1/−1) level 0.3 eV under β-Ga₂O₃'s conduction edge. In dense amorphous InGaZnO₄ each method makes the lowest H⁺ stabler than the lowest H⁻ up to the conduction edge, in all eight cells, and in HSE06 no neutral atom was stable at any of 58 sites, as measured carriers and muons imply. A hydroxyl beside two trapped electrons, which was searched after that check, is stabler than the cell's lowest H⁺ at the edge in one of them in DD-PBE0 and HISS, and in none in r²SCAN or HSE06. With no bar set, H⁻'s filled level there (at the 50 or so sites where it stood out from the valence band) was on average 27% shallower in HSE06 than a measured state that grows with H but may be OH's, and 3 to 6% deeper in HISS and DD-PBE0. Five of hydrogen's harmonic wavenumbers in crystalline ZnO and In₂O₃ were 5.3% from measured ones in r²SCAN (root mean square, with the stretches' anharmonicity taken out), which just misses our bar of 5%. HSE06's gap of amorphous InGaZnO₄ is 21% under measured ones, and DD-PBE0's and HISS's are 8 to 9% over.", "cell": {"atoms": "In33 Al11 Zn22 O88", "side_Å": 12.46, "film's_density_g/cm³": 5.88}, "site": "cell 4, site 138, an O that was chosen at random, apart from its cell's others", "cell's_gap_eV": {"r²SCAN": 1.28, "HSE06": 2.36, "DD-PBE0": 3.29, "HISS": 3.26, "HSE06, relaxed": 2.42}, "calculated_static_permittivity_in_the_correction": 13.8, "charges": [{"charge": "+1", "starting_structures": "59, of which 16 went to another place or bonding", "hydrogen_is": "a hydroxyl", "hydrogen": [{"nearest_O_Å": 1.03, "next_O_Å": 1.47, "between_those_O_Å": 2.48, "nearest_O's_metals": "Al at 1.89 Å (6 O), Zn at 2.03 Å (4 O), In at 2.36 Å (6 O)", "Bader_charge_e": 0.62}], "from_the_chosen_site_Å": 3.27, "film's_change": {"furthest_move": "O by 0.84 Å", "move_over_0.5_Å": "2 O", "bonds_broken": "1 In–O, 1 Al–O and 1 Zn–O", "bonds_made": "1 Al–O and 1 Zn–O"}, "atoms_within_3.5_Å_xyz": "H 0.00 0.00 0.00; O 0.85 -0.21 0.54; O -1.38 0.09 -0.51; Zn -1.72 -0.27 1.42; Al 2.17 -0.56 -0.76; Zn 0.61 -2.15 1.09; O 1.00 -1.01 -2.26; Zn -1.84 1.94 -0.54; In -1.09 -0.66 -2.49; O 2.05 1.12 -1.56; In 1.01 1.00 2.56; O -1.32 -2.23 1.58; O 2.01 -2.38 -0.33; O -0.65 -0.17 3.13; O -2.74 1.45 1.28; O -0.37 2.53 2.18; In 0.70 2.66 -2.10", "H's_wavenumbers_cm⁻¹": [2446, 1336, 1125], "formation_energy_eV": {"r²SCAN": -0.97, "HSE06": -1.01, "DD-PBE0": -0.66, "HISS": -0.87, "HSE06, relaxed": -0.97}, "of_which_the_images'_correction_in_r²SCAN_eV": 0.07, "to_add_for_a_free_energy_eV": {"for its H, against 0.05 bar of H₂": {"100 °C": 0.42}}}, {"charge": "0", "searched_without": "any start from the hydroxyl beside trapped electrons, which with one electron may be a form too, and the lowest", "starting_structures": "2, of which 2 gave electrons to the conduction band", "no_form": "r²SCAN found none here, and the hybrids weren't tried."}, {"charge": "−1", "searched_as": "H⁻ on metal", "starting_structures": "45, of which 3 went to another place or bonding and 9 gave electrons to the conduction band", "hydrogen_is": "H on metal", "hydrogen": [{"nearest_O_Å": 2.387, "its_metals": "In at 1.75 Å (5 O), Zn at 2.07 Å (4 O)", "Bader_charge_e": -0.36}], "from_the_chosen_site_Å": 2.91, "film's_change": {"furthest_move": "O by 0.60 Å", "move_over_0.5_Å": "1 O", "bonds_made": "1 In–O and 1 Zn–O"}, "atoms_within_3.5_Å_xyz": "H 0.00 0.00 0.00; In -1.24 0.49 -1.13; Zn -0.20 1.49 1.42; O 1.65 0.85 1.50; O -0.43 2.64 -0.18; O -1.02 -1.62 1.88; O 0.33 -2.58 -0.99; Zn 2.61 1.08 -0.13; O -2.65 0.97 0.83; O -0.67 -0.56 -2.89; O -2.66 -1.08 -1.03; In 0.21 -3.03 1.08; In -2.84 -1.13 1.10; O 1.98 1.86 -1.81; O 3.33 -0.86 -0.62", "H's_wavenumbers_cm⁻¹": [1711, 768, 485], "highest_filled_Kohn–Sham_level_with_over_8%_on_H,_where_near_or_over_the_valence_edge_eV": {"r²SCAN": -0.93, "HSE06": -1.83, "DD-PBE0": -2.73, "HISS": -2.63, "HSE06, relaxed": -1.94}, "formation_energy_eV": {"r²SCAN": 1.16, "HSE06": 0.97, "DD-PBE0": 0.56, "HISS": 0.55, "HSE06, relaxed": 0.93}, "of_which_the_images'_correction_in_r²SCAN_eV": 0.11, "a_lower_form_one_hop_away": {"hop": "from H on metal to a hydroxyl", "barrier_in_r²SCAN_eV": 1.0, "formation_energy_eV": {"r²SCAN": 0.69, "HSE06": 0.48, "DD-PBE0": 0.12, "HISS": 0.24, "HSE06, relaxed": 0.43}}, "to_add_for_a_free_energy_eV": {"for its H, against 0.05 bar of H₂": {"100 °C": 0.3, "250 °C": 0.41}}}, {"charge": "−1", "searched_as": "a hydroxyl beside two trapped electrons", "starting_structures": "101, of which 49 gave electrons to the conduction band, 16 went to another place or bonding and 8 trapped their charge elsewhere in the film", "hydrogen_is": "a hydroxyl", "hydrogen": [{"nearest_O_Å": 1.018, "next_O_Å": 1.52, "between_those_O_Å": 2.54, "nearest_O's_metals": "Al at 1.84 Å (5 O), Zn at 2.06 Å (4 O), In at 2.44 Å (5 O)", "Bader_charge_e": 0.63}], "trapped_electrons": {"of_the_highest_filled_level": "In with 4 O has 19% (and gains 0.52 e), In with 5 O has 17% (and gains 0.47 e)", "closest_of_those_metals": "In–In at 2.82 Å, against 3.39 in the perfect film"}, "from_the_chosen_site_Å": 3.14, "film's_change": {"furthest_move": "O by 1.80 Å", "move_over_0.5_Å": "4 O, 1 Zn and 1 In", "bonds_broken": "3 In–O and 2 Zn–O", "bonds_made": "1 In–O and 1 Zn–O"}, "atoms_within_3.5_Å_xyz": "H 0.00 0.00 0.00; O 0.88 -0.16 0.49; O -1.34 0.05 -0.72; Al 2.14 -0.46 -0.82; Zn -2.25 -0.55 0.88; Zn 0.81 -2.17 0.93; Zn -1.76 1.94 -0.66; O 1.05 -0.97 -2.32; O -1.02 -2.40 1.24; In -1.08 -0.76 -2.61; O 2.11 1.18 -1.66; In 1.02 1.07 2.59; O -0.38 2.49 1.86; O 2.23 -2.27 -0.45; O -2.79 1.55 0.99", "H's_wavenumbers_cm⁻¹": [2670, 1251, 1110], "trapped_electrons'_Kohn–Sham_level_eV": {"r²SCAN": 0.06, "HSE06": -0.39, "DD-PBE0": -1.18, "HISS": -0.78, "HSE06, relaxed": -0.55}, "formation_energy_eV": {"r²SCAN": 0.91, "HSE06": 0.67, "DD-PBE0": 0.31, "HISS": 0.45, "HSE06, relaxed": 0.63}, "of_which_the_images'_correction_in_r²SCAN_eV": 0.1, "relaxed_at_+1,_in_r²SCAN_at_the_lower_cutoff": {"over_the_form_given_at_+1_eV": 0.1, "film's_furthest_atom_from_its_first_place_Å": 0.68}}], "level_(+1/−1)_from_the_conduction_edge_eV": {"r²SCAN": 0.94, "HSE06": 0.84, "DD-PBE0": 0.48, "HISS": 0.66, "HSE06, relaxed": 0.8}, "that_level_with_each_form_at_−1_eV": {"searched as H⁻ on metal": {"r²SCAN": 1.06, "HSE06": 0.99, "DD-PBE0": 0.61, "HISS": 0.71, "HSE06, relaxed": 0.95}, "searched as a hydroxyl beside two trapped electrons": {"r²SCAN": 0.94, "HSE06": 0.84, "DD-PBE0": 0.48, "HISS": 0.66, "HSE06, relaxed": 0.8}}, "that_level_with_the_lower_forms_one_hop_away_eV": {"r²SCAN": 0.83, "HSE06": 0.75, "DD-PBE0": 0.39, "HISS": 0.55, "HSE06, relaxed": 0.7}, "stable_charge_at_the_conduction_edge,_before_any_hop": {"r²SCAN": "+1", "HSE06": "+1", "DD-PBE0": "+1", "HISS": "+1", "HSE06, relaxed": "+1"}, "those_methods_agree_on_it": true, "notes": ["In the second form at −1, in r²SCAN, the highest filled level lies over the conduction edge or within 0.3 eV of it, so in a larger cell the band may take its electrons."], "note_on_the_runs": "A run of rough relaxations has up to four, with the time of all and the steps of the longest.", "run_times": ["rough r²SCAN relaxations of a search, in our DFT code, 60 runs (154 to 155 atoms): 81 to 3,246 s each on 4 vCPUs (AMD EPYC, AMD EPYC 9755, Intel Xeon).", "relaxations with a learned potential, and not DFT, 2 runs (155 atoms): 6 s each on one shared H100.", "r²SCAN relaxation and single point, in our DFT code, 5 runs (154 to 155 atoms): 155 to 212 s each on 8 vCPUs (AMD EPYC, Intel Xeon).", "single points in HSE06, DD-PBE0, HISS, with the search for lower states, in our DFT code, 4 runs (154 to 155 atoms): 36 to 37 s each on one H100.", "HSE06 relaxation and single point, in our DFT code, 4 runs (154 to 155 atoms): 19 to 57 s each on one H100.", "r²SCAN force constants by finite differences, in our DFT code, 3 runs (155 atoms): 310 to 435 s each on 8 vCPUs (AMD EPYC, Intel Xeon).", "the molecule H₂ in each method, in our DFT code (2 atoms): 158 s on 8 vCPUs (AMD EPYC).", "single points in r²SCAN, HSE06, DD-PBE0, HISS, with the search for lower states, in our DFT code (154 atoms): 97 s on one H100.", "single points in HSE06, with the search for lower states, in our DFT code (154 atoms): 32 s on one H100."]}